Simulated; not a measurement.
{"formula": "CuCNH2S2", "space_group": "P2_12_12_1", "property": "relaxed structure and formation energy", "method": {"name": "r²SCAN", "program": "dft", "known_error": "On compounds other than oxides and halides in our tests, it missed measured formation enthalpies by 0.06 eV per atom and volumes by 1.6% on average. Its competing phases and elements may have used any of our builds. Put on one zero, their energies agreed within 0.13 meV per atom in nine of ten, but about one magnetic run in fifty ended in another state."}, "notes": ["The hull is built from a list of measured and predicted phases of these elements, in the same method. Most of those were relaxed by a learned potential and then loosely by DFT, which in a few left the potential's cell as it was.", "In our tests the cohesive energies of 22 transition metals missed by 0.4 eV per atom on average, and a compound carries its elements' errors in proportion.", "The formation energy leaves out zero-point energy, which matters with so much hydrogen, and in our tests those of compounds rich in N–H bonds lay 0.06 to 0.19 eV per atom below their measured enthalpies.", "A label such as H1 counts that element's sites, in the structure's order.", "The formation energy is relative to fcc Cu, graphite, N₂ molecules, H₂ molecules and orthorhombic S₈.", "Our list of phases has no other structure of this formula, so none was compared.", "r²SCAN puts Cu's and Ag's filled d levels too high, so such a compound's gap is typically 0.6 to 1.1 eV too narrow, and can close."], "values": {"formation_energy_eV_per_atom": -0.14, "energy_above_hull_meV_per_atom": 93, "cohesive_energy_eV_per_atom": 3.98, "band_gap_eV": 1.8, "gap_is_direct": false, "least_direct_gap_eV": 1.85, "density_g_per_cm3": 2.76, "volume_Å3_per_atom": 13.36, "magnetic_order": "none", "dimensions_of_bonding": 3, "is_polar": false, "nearest_neighbours_Å": {"N–H": 1.01, "C–N": 1.32, "C–S": 1.72, "Cu–S": 2.26}, "neighbours": {"Cu": "4 S at 2.26 to 2.35 Å [CuS₄ tetrahedron, angles 101 to 115°]", "C": "1 N at 1.32 Å and 2 S at 1.72 and 1.74 Å", "N": "2 H at 1.01 and 1.02 Å (118° apart) and 1 C at 1.32 Å", "H1 and H2": "1 N at 1.01 to 1.02 Å, facing 1 S at 2.55 to 2.56 Å (N–H···S 136 to 152°)", "S1 and S2": "1 C at 1.72 to 1.74 Å and 2 Cu at 2.26 to 2.35 Å"}, "shortest_distances_of_other_pairs_Å": {"Cu–Cu": 3.85}, "lowest_mixture_of_other_formulas": [{"formula": "(NH4)2S5", "space_group": "P2_1/c", "share_of_atoms": 0.429, "formation_energy_eV_per_atom": -0.281, "structure_is_from": "the Materials Project"}, {"formula": "CuS", "space_group": "R-3m", "share_of_atoms": 0.286, "formation_energy_eV_per_atom": -0.293, "structure_is_from": "our own calculations"}, {"formula": "C3H6N6", "space_group": "P2_1/c", "share_of_atoms": 0.143, "formation_energy_eV_per_atom": -0.2}, {"formula": "C", "share_of_atoms": 0.114}, {"formula": "N2", "space_group": "Pa-3", "share_of_atoms": 0.029, "formation_energy_eV_per_atom": -0.016, "structure_is_from": "the Materials Project"}], "energy_above_that_mixture_meV_per_atom": 93}, "structure": {"cell": {"a": 5.922, "b": 6.651, "c": 9.5}, "sites": [["Cu", "4a", 0.0876, 0.2397, 0.1295], ["C", "4a", 0.0841, 0.0665, 0.7953], ["N", "4a", 0.0013, 0.0905, 0.6674], ["H", "4a", 0.0951, 0.0618, 0.5801], ["H", "4a", 0.1578, 0.6436, 0.846], ["S", "4a", 0.0889, 0.6066, 0.5619], ["S", "4a", 0.14, 0.0183, 0.3152]], "relaxed_in": "r²SCAN", "before_relaxation": {"source": "a calculated one from the Materials Project", "space_group": "P2_12_12_1", "cell": {"a": 5.961, "b": 6.813, "c": 9.611}, "sites": [["Cu", "4a", 0.0937, 0.2401, 0.1301], ["C", "4a", 0.0866, 0.0617, 0.8025], ["N", "4a", 0.0034, 0.0815, 0.6749], ["H", "4a", 0.0991, 0.0543, 0.5889], ["H", "4a", 0.1575, 0.6294, 0.8397], ["S", "4a", 0.0862, 0.6082, 0.5577], ["S", "4a", 0.1395, 0.0224, 0.3213]]}}, "notes_on_the_results": {"notes": ["DFT reaches this structure both by itself and after a learned potential has taken the relaxation's first steps. No distortion of lower symmetry was looked for, except any that an order of spins or orbitals brings, so the crystal may be unstable against one.", "Through its 4 S, Cu shares corners with 4 Cu (Cu–S–Cu 116 to 126°) and 4 C. Through its 1 N and 2 S, C shares corners with 4 Cu.", "The CuS in the mixture lies 8 meV per atom below a measured form, which is in space group P6_3/mmc (COD 9009723).", "No moments survive from a start with parallel spins.", "The band gap is indirect, from Γ to a point near k = (0.31, 0, 0.01). The least direct gap lies at a point near k = (0.36, 0.06, 0). Here k is in the reciprocal axes of the conventional cell."]}, "run_times": {"relaxation_and_ground_state": ["The learned potential PET-MAD, first guess at the structure, which DFT may not use (28 atoms): 18 s on 4 vCPUs (AMD EPYC).", "r²SCAN single point, 2 runs (28 atoms, 24 k-points, spin-polarised): 24 to 29 s each on 4 vCPUs (AMD EPYC).", "r²SCAN single point (28 atoms, 96 k-points): 15 s on 16 vCPUs (AMD EPYC).", "r²SCAN relaxation, 2 runs (28 atoms): 13 s (18 k-points, 7 steps) and 19 s (24 k-points, 8 steps) on 16 vCPUs (AMD EPYC).", "r²SCAN single point with band energies, 3 runs (28 atoms, 24 k-points): from 12 s (bands at 25 k-points) to 19 s (bands at 67 k-points) on 16 vCPUs (AMD EPYC), summing to 49 s.", "Together these used 30 vCPU-minutes."]}}